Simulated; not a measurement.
{"formula": "Ca3SiO", "space_group": "Pnma", "property": "Seebeck coefficient against doping and temperature", "of": {"carriers": "holes"}, "method": {"name": "Boltzmann equation at a constant relaxation time, on HSE06's bands with spin–orbit coupling, as our own script fitted them to its levels and r²SCAN's", "program": "The DFT code and BoltzTraP2 26.3.1", "known_error": "In our tests on 16 doped crystals with gaps under 1 eV in r²SCAN, it missed 66 measured coefficients by 20 μV/K in the median, and nine in ten by under 70. Our checks add no k-points between the lines that a note describes, so a value can occasionally be off by several times what they show, above all where many bands cross near an edge, as in a supercell."}, "notes": ["Each mass is that of one parabolic band with as many holes and the same conductivity or Seebeck coefficient. Those are of the holes alone, and count the undoped crystal's own among them.", "The values without an axis are for grains of all orientations side by side.", "While one sign of carrier conducts, the coefficient depends on how the relaxation time changes with energy, and not on its length. The second set of values has scattering in proportion to the density of states, which in doped crystals missed measurements by more, nearly always falling short, and sometimes had the wrong sign.", "The highest power factor is sought among the dopings of 10¹⁷ to 10²¹ per cm³ that give the coefficient the carriers' own sign, and leave the Fermi level within 0.5 eV of the gap.", "Doping only moves the Fermi level in the static crystal's bands, which is crude at 10²¹ per cm³. Phonon drag and polarons are left out, and whether the crystal can be so doped or so heated isn't calculated."], "caution": "Some of these results are doubtful; see the notes after them.", "structure": {"cell": {"a": 6.638, "b": 9.396, "c": 6.656}, "sites": [["Ca", "4c", -0.0016, 0.25, 0.035], ["Ca", "8d", 0.2366, 0.5177, 0.2634], ["Si", "4c", 0.0055, 0.25, 0.5009], ["O", "4a", 0, 0, 0]], "relaxed_in": "r²SCAN", "starting_structure": "a measured one from the Crystallography Open Database"}, "values": {"net_doping_per_cm3": [1e+18, 1e+19, 1e+20, 1e+21], "seebeck_coefficient_microvolt_per_K": {"300 K": [414, 227, 79, 24], "600 K": [512, 320, 145, 47], "900 K": [297, 373, 196, 72]}, "seebeck_coefficient_with_scattering_by_density_of_states_microvolt_per_K": {"300 K": [321, null, 39, -6], "600 K": [432, 245, 83, -7], "900 K": [162, 292, 122, -2]}, "seebeck_coefficient_by_axis_microvolt_per_K": {"a": {"300 K": [414, 228, 81, 24], "600 K": [513, 322, 147, 48], "900 K": [293, 376, 198, 73]}, "b": {"300 K": [null, null, 78, 24], "600 K": [null, null, 143, 47], "900 K": [null, null, 194, 71]}, "c": {"300 K": [416, 230, 80, 23], "600 K": [513, 321, 145, 47], "900 K": [299, 374, 196, 71]}}, "conductivity_over_relaxation_time_1e18_per_ohm_m_s": {"300 K": [null, null, 13, 80], "600 K": [0.13, 1.3, 12, 77], "900 K": [0.22, 1.2, 11, 71]}, "conductivity_over_relaxation_time_by_axis_1e18_per_ohm_m_s": {"a": {"300 K": [0.13, 1.3, 13, 81], "600 K": [0.13, 1.3, 12, 77], "900 K": [0.22, 1.2, 11, 72]}, "b": {"300 K": [null, null, 14, 80], "600 K": [null, null, 13, 76], "900 K": [null, null, 11, 71]}, "c": {"300 K": [0.14, 1.4, 13, 79], "600 K": [0.13, 1.3, 12, 76], "900 K": [0.22, 1.2, 11, 71]}}, "undoped_seebeck_coefficient_microvolt_per_K": {"300 K": null, "600 K": 43, "900 K": 57}, "undoped_seebeck_coefficient_with_scattering_by_density_of_states_microvolt_per_K": {"300 K": null, "600 K": -107, "900 K": -64}, "undoped_seebeck_coefficient_by_axis_microvolt_per_K": {"a": {"300 K": null, "600 K": 31, "900 K": 50}, "b": {"300 K": null, "600 K": null, "900 K": null}, "c": {"300 K": -43, "600 K": 46, "900 K": 59}}, "undoped_conductivity_over_relaxation_time_1e18_per_ohm_m_s": {"300 K": null, "600 K": 0.013, "900 K": 0.18}, "undoped_conductivity_over_relaxation_time_by_axis_1e18_per_ohm_m_s": {"a": {"300 K": 8.9e-06, "600 K": 0.012, "900 K": 0.18}, "b": {"300 K": null, "600 K": null, "900 K": null}, "c": {"300 K": 8.9e-06, "600 K": 0.013, "900 K": 0.18}}, "undoped_carriers_of_each_sign_per_cm3": {"300 K": 31000000000000.0, "600 K": 4.9e+16, "900 K": 8.1e+17}, "fermi_level_below_the_valence_band_top_eV": {"300 K": [-0.04, 0.03, 0.15, 0.46], "600 K": [-0.16, -0.04, 0.12, 0.44], "900 K": [-0.28, -0.12, 0.08, 0.42]}, "conductivity_mass_in_electron_masses": {"300 K": [null, null, 0.21, 0.35], "600 K": [0.21, 0.21, 0.23, 0.37], "900 K": [0.24, 0.24, 0.25, 0.4]}, "seebeck_mass_in_electron_masses": {"300 K": [0.54, 0.56, 0.59, 0.79], "600 K": [0.59, 0.6, 0.63, 0.8], "900 K": [0.64, 0.64, 0.67, 0.82]}, "highest_power_factor_over_relaxation_time_1e10_W_per_m_K2_s": {"300 K": null, "600 K": 26, "900 K": 47}, "doping_at_that_power_factor_per_cm3": {"300 K": null, "600 K": 1e+20, "900 K": 2e+20}, "seebeck_coefficient_at_that_power_factor_microvolt_per_K": {"300 K": null, "600 K": 131, "900 K": 138}, "gap_of_these_bands_eV": 0.62}, "ground_state": {"method": "r²SCAN", "program": "dft", "energy_above_hull_meV_per_atom": 0, "magnetic_order": "none"}, "notes_on_the_results": {"notes": ["The bands are r²SCAN's, corrected by a fit to HSE06's own levels at 35 k-points. Near the edges the fit misses a point that is left out of it by about 2 meV, on average.", "The bands have a gap of 0.62 eV, against a gap of 0.32 eV in r²SCAN with spin–orbit coupling. HSE06 was made self-consistent on a thin k-mesh, which can widen a narrow gap by about 0.05 eV.", "Within 0.3 eV of their top, the valence bands have maxima at Γ (one valley, shared by 2 bands) and at Γ (one valley, 0.04 eV lower).", "The sums count the calculated bands' states within 1.2 eV of the band edges, with BoltzTraP2's limit on the Fermi function's argument (fd._FD_XMAX) set to 60. For the second set, our script finds the mean squared velocity at each energy in bins of 0.005 meV, on up to eight randomly shifted k-meshes.", "BoltzTraP2 interpolated the bands from 820 k-points that symmetry leaves distinct, and misses further points near the edges by about 2 meV. The crystal's lattice planes lie up to 9.4 Å apart, so each k-point near a band edge was put on a line of 12 across the zone, at right angles to those planes. As a check, the sums were repeated with lines of half as many, and with a Fourier series that is smoother from one line to the next, each time with other random shifts. That changes the given tables of Seebeck coefficients and conductivities by 5% or less, with a coefficient's size taken as at least 86 μV/K and at most 500. Any that it changes by over 5%, or doesn't give, is null, as is an axis's coefficient wherever its conductivity is. So is any mass or power factor that rests on one, or itself changes by over 10%, or whose best doping isn't settled.", "The undoped crystal's own electrons and holes change the coefficient by 10 μV/K or more up to 10¹⁸ per cm³ at 900 K, and the second set's often at heavier doping and lower temperature too. Those values hang on the gap, and on giving electrons and holes the same relaxation time.", "The undoped values hang on the gap, and the coefficient above all on the assumption that electrons and holes have the same relaxation time. At 600 and 900 K the two sets disagree even in its sign, so the bands alone don't settle it. At 300 and 600 K they hold only for a perfect crystal, since a real one's defects can outnumber so few carriers.", "The remaining notes are on the crystal's structure and ground state.", "In r²SCAN, a gap as narrow as this crystal's is often half the real one, or less."]}, "run_times": {"this_property": ["r²SCAN+SOC single point with band energies, 15 runs (20 atoms, 54 k-points): from 15 s (bands at 5 k-points) to 5.7 min (bands at 79 k-points) on 16 vCPUs, summing to 22 min.", "Gaussian-process model of a hybrid's correction to the bands, 3 runs: 2 s each on 4 vCPUs (AMD EPYC), summing to 6 s.", "HSE06+SOC single point with band energies, 2 runs (20 atoms, 8 k-points, light settings): 1.8 min (bands at 12 k-points) and 2.5 min (bands at 18 k-points) on 32 vCPUs (AMD EPYC).", "BoltzTraP2, band interpolation and Boltzmann transport, 3 runs (20 atoms, 12 bands): from 14 s to 24 s (both of those: 820 irreducible k-points) on 4 vCPUs (AMD EPYC), summing to 60 s.", "BoltzTraP2, band interpolation and search for valleys (20 atoms, 12 bands, 279 irreducible k-points): 7 s on 4 vCPUs (AMD EPYC).", "Together these used 8.2 vCPU-hours."]}}